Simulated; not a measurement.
{"formula": "LaAgAuSi2", "space_group": "I-4m2", "property": "orbital make-up of the electronic states", "method": {"name": "r²SCAN, with Löwdin's projections of the states", "program": "our DFT code", "known_error": "In our tests on 61 crystals, our DFT code and VASP agreed within 0.05 eV on a centre and 1 point on a share nine times in ten, but another choice of orbitals often changes a share by 10 to 60% of itself, and typically moves a centre by 0.1 eV, or by 0.3 for an early metal's d and 0.7 for a metal's p."}, "notes": ["Our DFT code projects the states on free atoms' orbitals, made orthogonal by Löwdin's method, and our own script averages over energy, so counts and shares are approximate.", "A shell's centre is the mean energy of the middle 80% of its filled states, over all its element's atoms, and its marks are the means around their 10% and 90% points. Its count includes its share of the bonds, so a formally empty shell has one too.", "Energies are from the Fermi level, and states are counted down to −12 eV, or −17 for La 5d and Si 3p. A shell may have gaps between its marks, so its centre is a mean and needn't be a level. Weight in a distant band can pull a mark far out, and the centre too.", "Densities of states are of both spins, and are converged to about 5%, except beside narrow peaks and in dips. Those at the Fermi level are averaged over about 0.1 eV, so beside a steep edge they take in its tail.", "The rest of the states lies in shells that aren't named, such as most elements' outer s, or in no orbital, as between the atoms. Most metals' empty p shells aren't projected on, so their neighbours' counts and shares take in part of that weight.", "The d shell of La is wide enough to take in part of the neighbours' states, so its weight in the filled states and at the Fermi level can be too high.", "The f shell of La is empty in the free atom, so its count is mixed in from other states, and its weight in the filled states and at the Fermi level depends much on the projection.", "These states are calculated without spin–orbit coupling, which would split Au 5d."], "values": {"filled_shells": {"La 5d": {"electrons_per_atom": 2.3, "centre_eV": -2.81, "lower_mark_eV": -8.0, "upper_mark_eV": -0.5}, "La 4f": {"electrons_per_atom": 0.2, "centre_eV": -2.02, "lower_mark_eV": -6.2, "upper_mark_eV": -0.2}, "Ag 4d": {"electrons_per_atom": 9.7, "centre_eV": -5.58, "lower_mark_eV": -6.7, "upper_mark_eV": -4.1}, "Au 5d": {"electrons_per_atom": 9.6, "centre_eV": -5.43, "lower_mark_eV": -6.7, "upper_mark_eV": -3.5}, "Si 3p": {"electrons_per_atom": 3.1, "centre_eV": -3.49, "lower_mark_eV": -7.0, "upper_mark_eV": -0.9}}, "states_at_the_fermi_level_per_eV_per_atom": 0.25, "mean_states_per_eV_per_atom_in_ranges_from_the_fermi_level": {"−1.5 to 0 eV": 0.37, "−0.3 to 0 eV": 0.29, "0 to 0.3 eV": 0.22, "0 to 1.5 eV": 0.31}, "shares_at_the_fermi_level_percent": {"Si 3p": 39, "La 5d": 30, "La 4f": 7, "Au 5d": 6, "Ag 4d": 5, "the rest": 14}, "states_at_the_fermi_level_per_eV_per_atom_of_its_element": {"La 5d": 0.38, "La 4f": 0.084, "Ag 4d": 0.06, "Au 5d": 0.073, "Si 3p": 0.25}}, "structure": {"cell": {"a": 4.332, "c": 10.448}, "sites": [["La", "2a", 0, 0, 0], ["Ag", "2c", 0, 0.5, 0.25], ["Au", "2d", 0, 0.5, 0.75], ["Si", "4e", 0, 0, 0.3874]], "relaxed_in": "r²SCAN", "starting_structure": "a calculated one from the Open Quantum Materials Database"}, "ground_state": {"method": "r²SCAN", "program": "our DFT code", "energy_above_hull_meV_per_atom": 0, "magnetic_order": "none"}, "notes_on_the_results": {"notes": ["Within 1.5 eV of the Fermi level the density of states, per eV and atom and averaged over about 0.1 eV, is highest (0.71) at the lower end of that range. Within 1.5 eV of the Fermi level it is lowest (0.18) at +0.50 eV."]}, "run_times": {"this_property": ["Our DFT code, r²SCAN single point with density of states (5 atoms, 9×9×9 k-mesh, 16×16×16 k-mesh for the density of states): 47 s on 4 vCPUs (AMD EPYC)."]}}